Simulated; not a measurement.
{"formula": "Ba3MgIrO6", "space_group": "R-3c", "property": "band gap and magnetic moments under pressure", "method": {"name": "r²SCAN, from cells of slightly less and more volume with the shape and atoms relaxed, at 0 K", "program": "The DFT code (and the DFT code for the ground state's spin–orbit coupling)", "known_error": "In our tests of r²SCAN on nine mostly stiff crystals without moments, the gap's dE/d ln V was on average 1.0 eV from the measured one and its dE/dP 7 meV per GPa, though a soft crystal's error per GPa can be many times that, and those tests say nothing of a magnet's slopes."}, "notes": ["The remaining notes are on the crystal's structure and ground state.", "The ground state's two gaps alone don't show whether spin–orbit coupling has inverted the bands.", "The magnetic orders were compared without spin–orbit coupling, which is strong on Ir, and can change which is lowest.", "r²SCAN can choose the wrong magnetic order, or give one to a crystal that really has none."], "caution": "Some of these results are doubtful; see the notes after them.", "structure": {"cell": {"a": 10.167, "c": 11.336}, "sites": [["Ba", "18e", 0.3632, 0, 0.25], ["Mg", "6a", 0, 0, 0.25], ["Ir", "6b", 0, 0, 0], ["O", "36f", 0.0172, 0.1615, 0.3845]], "relaxed_in": "r²SCAN", "starting_structure": "a guess, made by putting other elements into another crystal's structure, and relaxing or resizing it with learned potentials"}, "values": {"gap_slope_with_pressure_meV_per_GPa": -9.4, "gap_slope_with_log_volume_eV": 1.02, "least_direct_gap_slope_with_log_volume_eV": 0.53, "log_moment_slope_with_log_volume": 0.09, "hydrostatic_bulk_modulus_GPa": 108}, "ground_state": {"method": "r²SCAN", "program": "The DFT code, and the DFT code for spin–orbit coupling, in r²SCAN's locally collinear form", "energy_above_hull_meV_per_atom": 0, "band_gap_eV": 0.2, "band_gap_with_spin_orbit_eV": 0.38, "magnetic_order": "ferromagnetic"}, "notes_on_the_results": {"notes": ["With 1% less and more volume (steps of 0.01 in ln V), and the shape and atoms relaxed, in the same magnetic order, the pressure changes by +1.11 and −1.06 GPa, which is a bulk modulus of 108 GPa. Each 1% of volume changes a by 0.33% and c by 0.33%.", "The r²SCAN gap changes by −10 meV when squeezed and by +10 meV when stretched, so dE/d ln V is 1.02 eV and dE/dP is −9.4 meV per GPa.", "The least direct gap changes by −5 meV when squeezed and by +5 meV when stretched, so its dE/d ln V is 0.53 eV and its dE/dP is −4.9 meV per GPa.", "The integral of the spin density's size, which is 0.10 μB per atom, changes by −0.09% when squeezed and by +0.09% when stretched, so d ln m/d ln V is 0.09. The net moment doesn't change.", "A slope of under 1 eV in the volume is within the method's error, so even its sign is unsure.", "Spin–orbit coupling may invert the bands, and these values, which leave it out, could then be far off.", "The remaining notes are on the crystal's structure and ground state.", "A distortion to a lower symmetry strains the crystal by up to 0.9% and shifts atoms by up to 0.05 Å, which is averaged out in the structure that is given.", "Without a U, the gap in r²SCAN of a compound with moments on an open d shell can be several times too narrow.", "Spin–orbit coupling takes the ground state's largest spin moment from 0.47 to 0.16 μB.", "The two runs' gaps are 0.38 eV with the coupling and 0.21 eV without it. The gap with the coupling is given as it stands, so its difference from the ground state's own gap includes the change of PAW data. With the coupling, single spins ended up to 43° from their starting order and axis, so its changes include that.", "With spin–orbit coupling, Ir's spin density can point many ways within each atom, and r²SCAN has no unique form for that. The run with it takes the locally collinear form, which follows the spin's direction at each point. The gap and Ir's spin can depend strongly on that choice, and on the code. The projected form, which is the DFT code's default and takes only the spin along one axis, tends to give narrower gaps, and the multicollinear form wider ones. None is known to be the most accurate."]}, "run_times": {"this_property": ["r²SCAN relaxation in a fixed cell, 7 runs (22 atoms, 120 k-points, spin-polarised): from 31 s (1 step) to 2.2 min (6 steps) on 16 vCPUs, summing to 7.3 min.", "r²SCAN single point with band energies, 3 runs (22 atoms, 120 k-points, bands at 132 k-points, spin-polarised): 41 to 47 s each on 16 vCPUs (AMD EPYC), summing to 2.2 min.", "Together these used 2.5 vCPU-hours."]}}